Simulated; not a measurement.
{"formula": "Zr2CuIn", "space_group": "I4/mmm", "property": "orbital make-up of the electronic states", "method": {"name": "r²SCAN, with Löwdin's projections of the states", "program": "our DFT code", "known_error": "In our tests on 61 crystals, our DFT code and VASP agreed within 0.05 eV on a centre and 1 point on a share nine times in ten, but another choice of orbitals often changes a share by 10 to 60% of itself, and typically moves a centre by 0.1 eV, or by 0.3 for an early metal's d and 0.7 for a metal's p."}, "notes": ["Our DFT code projects the states on free atoms' orbitals, made orthogonal by Löwdin's method, and our own script averages over energy, so counts and shares are approximate.", "A shell's centre is the mean energy of the middle 80% of its filled states, over all its element's atoms, and its marks are the means around their 10% and 90% points. Its count includes its share of the bonds, so a formally empty shell has one too.", "Energies are from the Fermi level, and states are counted down to −12 eV, or −17 for Zr 4d, In 5s and In 5p. A shell may have gaps between its marks, so its centre is a mean and needn't be a level. Weight in a distant band can pull a mark far out, and the centre too.", "Densities of states are of both spins, and are converged to about 5%, except beside narrow peaks and in dips. Those at the Fermi level are averaged over about 0.1 eV, so beside a steep edge they take in its tail.", "The rest of the states lies in shells that aren't named, such as most elements' outer s, or in no orbital, as between the atoms. Most metals' empty p shells aren't projected on, so their neighbours' counts and shares take in part of that weight.", "These states are calculated without spin–orbit coupling, which would split In 5p."], "values": {"filled_shells": {"Zr 4d": {"electrons_per_atom": 3.1, "centre_eV": -1.52, "lower_mark_eV": -4.3, "upper_mark_eV": -0.2}, "Cu 3d": {"electrons_per_atom": 9.7, "centre_eV": -3.44, "lower_mark_eV": -4.1, "upper_mark_eV": -2.5}, "In 5s": {"electrons_per_atom": 1.1, "centre_eV": -6.36, "lower_mark_eV": -7.8, "upper_mark_eV": -3.2}, "In 5p": {"electrons_per_atom": 2.6, "centre_eV": -2.64, "lower_mark_eV": -5.0, "upper_mark_eV": -0.9}}, "states_at_the_fermi_level_per_eV_per_atom": 0.82, "mean_states_per_eV_per_atom_in_ranges_from_the_fermi_level": {"−1.5 to 0 eV": 0.83, "−0.3 to 0 eV": 0.91, "0 to 0.3 eV": 0.77, "0 to 1.5 eV": 0.56}, "shares_at_the_fermi_level_percent": {"Zr 4d": 78, "In 5p": 8, "Cu 3d": 3, "In 5s": 1, "the rest": 10}, "states_at_the_fermi_level_per_eV_per_atom_of_its_element": {"Zr 4d": 1.29, "Cu 3d": 0.11, "In 5s": 0.026, "In 5p": 0.26}}, "structure": {"cell": {"a": 4.425, "c": 15.873}, "sites": [["Zr", "4c", 0, 0.5, 0], ["Zr", "4e", 0, 0, 0.148], ["Cu", "4d", 0, 0.5, 0.25], ["In", "4e", 0, 0, 0.3573]], "relaxed_in": "r²SCAN", "starting_structure": "a calculated one from the Alexandria database"}, "ground_state": {"method": "r²SCAN", "program": "our DFT code", "energy_above_hull_meV_per_atom": 68, "magnetic_order": "none"}, "notes_on_the_results": {"notes": ["Within 1.5 eV of the Fermi level the density of states, per eV and atom and averaged over about 0.1 eV, is highest (1.02) at −1.35 eV. It stays above half of that from −2.38 to +0.58 eV, which reaches beyond those 1.5 eV. Within 1.5 eV of the Fermi level it is lowest (0.42) at +1.35 eV."]}, "run_times": {"this_property": ["Our DFT code, r²SCAN single point with density of states (8 atoms, 8×8×8 k-mesh, 16×16×16 k-mesh for the density of states): 20 s on 16 vCPUs (AMD EPYC)."]}}